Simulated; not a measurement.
{"series": "As on the Ga site of GaAs in a stack of Al₂O₃ on As-terminated GaAs(001), by its depth at interface 2, the lower As-terminated (001) face of GaAs under Al₂O₃", "what_changes": "its depth, and with it the local bonds and strain, and the potential of any built-in field, which in a glass is an accident of this small cell", "about": "These values are gathered from the members' own records, and the series may have further members that aren't given here. A pair of members is compared in the methods that have both. The methods disagree on it if two put it in opposite orders, each by more than any stated margin, and it's otherwise too close to tell if one is within that margin. Signs are counted likewise. A percentage is null where the mean size is within the margin. Agreement between methods doesn't show that they're right.", "quantities": [{"quantity": "the level +2/+1, in eV over the valence edge of GaAs", "methods_and_checks": ["Plane-wave PAW DFT, with waves that fade out about a cutoff of 510 eV and end at 561, the one k-point (¼, ¼, ¼) and 0.01 eV of Gaussian smearing. The meta-GGA r²SCAN and the screened hybrid HSE06 each relaxed all the atoms, at a fixed lattice. Each cell is a periodic stack of 200 to 350 atoms or so, and a charge's images are corrected for in a model of layered dielectrics. Each charge has the lowest form that a search found near that site with the charge kept at the defect. Where a level lies outside the stack's gap, one of its charges is only metastable, and may lie several eV over a form that gives its carrier to the bands. A layer's band edges are calculated apart, in the same functional on a k-mesh, and lined up by the potential at its inner atoms. They are the bulk material's, and lack a thin layer's confinement, though a monolayer's are those of the lone sheet. A crystal's have r²SCAN's shift from spin–orbit coupling, which nothing else has, and a glass's lie in the tails of its bands. Against 10 measured levels of dangling bonds at Si and SiC under SiO₂, HSE06 was 0.58 eV off on average (28% of the gap). That failed our check, as it did no better between like cases than predicting no change. On Si its +1/0 levels were on average 0.31 eV too low (28%), and its 0/−1 levels 0.13 eV too high (12%). On SiC those of a C adatom over a second-layer C, which may not be the measured centre, were 2.01 eV too high (62%). Against 46 measured levels of main-group defects in bulk crystals, placed in the middle of such stacks' channels, HSE06 gave a value for 43, and was 0.13 eV off on average (7% of the gap). That missed our marks, but beat predicting no change between like cases. Against 24 measured levels of transition metals placed likewise, HSE06 was 0.18 eV off on average (13% of the gap). That passed our check. Against 9 measured levels in insulators, which are less surely assigned, HSE06 gave a value for 7, and was 0.54 eV off on average (8% of the insulator's calculated gap), mostly too low. That missed our marks, but beat predicting no change between like cases. Against 36 measured valence offsets at insulators, HSE06 was 0.73 eV off on average (36% of their size), mostly too low. That missed our marks, but beat predicting no change between like cases. HSE06's isotropic hyperfine couplings were a median of 22% from 9 measured ones. That missed our marks, but beat predicting no change between like cases. On Al₂O₃ on As-terminated GaAs(001): Its faces' As was allowed to bond to the film's metal but not to O, which sets a large dipole. Eight As atoms there are threefold. In HSE06 the film's bands, and probably its defects' levels with them, lie 1.0 eV lower against the channel than on a cation-terminated (001) face, and the barrier for electrons is 0.4 eV in place of 1.4. Measured barriers are nearer the latter."], "members": [{"member": "2.5 Å into the GaAs from interface 2, the lower As-terminated (001) face of GaAs under Al₂O₃ (at Ga15, which was bonded to four As)", "note": "In HSE06 these two charges are never the lowest together.", "HSE06": 0.12, "HISS": 0.27, "TASK": -0.03, "r²SCAN": -0.13}, {"member": "5.2 Å into the GaAs from interface 2, the lower As-terminated (001) face of GaAs under Al₂O₃ (at Ga31, which was bonded to four As)", "HSE06": 0.32, "HISS": 0.51, "TASK": 0.3, "r²SCAN": 0.06}, {"member": "8.1 Å into the GaAs from interface 2, the lower As-terminated (001) face of GaAs under Al₂O₃ (at Ga47, which was bonded to four As)", "HSE06": 0.34, "HISS": 0.52, "TASK": 0.28, "r²SCAN": 0.07}], "agreement": {"margin": 0.05, "HISS against HSE06": {"on_each_member's_sign": {"agree": 3, "disagree": 0}, "on_each_pair's_order": {"agree": 2, "disagree": 0, "too_close_to_tell": 1}, "mean_difference": 0.173, "mean_absolute_difference_as_percent_of_the_mean_size": 66.7, "mean_absolute_difference_in_changes_between_members_as_percent_of_their_mean_size": 18.2}, "TASK against HSE06": {"on_each_member's_sign": {"agree": 2, "disagree": 0, "too_close_to_tell": 1}, "on_each_pair's_order": {"agree": 2, "disagree": 0, "too_close_to_tell": 1}, "mean_difference": -0.0767, "mean_absolute_difference_as_percent_of_the_mean_size": 29.5, "mean_absolute_difference_in_changes_between_members_as_percent_of_their_mean_size": 59.1}, "r²SCAN against HSE06": {"on_each_member's_sign": {"agree": 2, "disagree": 1}, "on_each_pair's_order": {"agree": 2, "disagree": 0, "too_close_to_tell": 1}, "mean_difference": -0.26, "mean_absolute_difference_as_percent_of_the_mean_size": 100.0, "mean_absolute_difference_in_changes_between_members_as_percent_of_their_mean_size": 9.1}}}, {"quantity": "the level +1/0, in eV over the valence edge of GaAs", "methods_and_checks": ["Plane-wave PAW DFT, with waves that fade out about a cutoff of 510 eV and end at 561, the one k-point (¼, ¼, ¼) and 0.01 eV of Gaussian smearing. The meta-GGA r²SCAN and the screened hybrid HSE06 each relaxed all the atoms, at a fixed lattice. Each cell is a periodic stack of 200 to 350 atoms or so, and a charge's images are corrected for in a model of layered dielectrics. Each charge has the lowest form that a search found near that site with the charge kept at the defect. Where a level lies outside the stack's gap, one of its charges is only metastable, and may lie several eV over a form that gives its carrier to the bands. A layer's band edges are calculated apart, in the same functional on a k-mesh, and lined up by the potential at its inner atoms. They are the bulk material's, and lack a thin layer's confinement, though a monolayer's are those of the lone sheet. A crystal's have r²SCAN's shift from spin–orbit coupling, which nothing else has, and a glass's lie in the tails of its bands. Against 10 measured levels of dangling bonds at Si and SiC under SiO₂, HSE06 was 0.58 eV off on average (28% of the gap). That failed our check, as it did no better between like cases than predicting no change. On Si its +1/0 levels were on average 0.31 eV too low (28%), and its 0/−1 levels 0.13 eV too high (12%). On SiC those of a C adatom over a second-layer C, which may not be the measured centre, were 2.01 eV too high (62%). Against 46 measured levels of main-group defects in bulk crystals, placed in the middle of such stacks' channels, HSE06 gave a value for 43, and was 0.13 eV off on average (7% of the gap). That missed our marks, but beat predicting no change between like cases. Against 24 measured levels of transition metals placed likewise, HSE06 was 0.18 eV off on average (13% of the gap). That passed our check. Against 9 measured levels in insulators, which are less surely assigned, HSE06 gave a value for 7, and was 0.54 eV off on average (8% of the insulator's calculated gap), mostly too low. That missed our marks, but beat predicting no change between like cases. Against 36 measured valence offsets at insulators, HSE06 was 0.73 eV off on average (36% of their size), mostly too low. That missed our marks, but beat predicting no change between like cases. HSE06's isotropic hyperfine couplings were a median of 22% from 9 measured ones. That missed our marks, but beat predicting no change between like cases. On Al₂O₃ on As-terminated GaAs(001): Its faces' As was allowed to bond to the film's metal but not to O, which sets a large dipole. Eight As atoms there are threefold. In HSE06 the film's bands, and probably its defects' levels with them, lie 1.0 eV lower against the channel than on a cation-terminated (001) face, and the barrier for electrons is 0.4 eV in place of 1.4. Measured barriers are nearer the latter."], "members": [{"member": "2.5 Å into the GaAs from interface 2, the lower As-terminated (001) face of GaAs under Al₂O₃ (at Ga15, which was bonded to four As)", "note": "In HSE06 these two charges are never the lowest together.", "HSE06": 0.12, "HISS": 0.36, "TASK": -0.17, "r²SCAN": -0.07}, {"member": "5.2 Å into the GaAs from interface 2, the lower As-terminated (001) face of GaAs under Al₂O₃ (at Ga31, which was bonded to four As)", "HSE06": 0.63, "HISS": 0.86, "TASK": 0.65, "r²SCAN": 0.39}, {"member": "8.1 Å into the GaAs from interface 2, the lower As-terminated (001) face of GaAs under Al₂O₃ (at Ga47, which was bonded to four As)", "HSE06": 0.68, "HISS": 0.9, "TASK": 0.68, "r²SCAN": 0.44}], "agreement": {"margin": 0.05, "HISS against HSE06": {"on_each_member's_sign": {"agree": 3, "disagree": 0}, "on_each_pair's_order": {"agree": 2, "disagree": 0, "too_close_to_tell": 1}, "mean_difference": 0.23, "mean_absolute_difference_as_percent_of_the_mean_size": 48.3, "mean_absolute_difference_in_changes_between_members_as_percent_of_their_mean_size": 3.6}, "TASK against HSE06": {"on_each_member's_sign": {"agree": 2, "disagree": 1}, "on_each_pair's_order": {"agree": 2, "disagree": 0, "too_close_to_tell": 1}, "mean_difference": -0.09, "mean_absolute_difference_as_percent_of_the_mean_size": 21.7, "mean_absolute_difference_in_changes_between_members_as_percent_of_their_mean_size": 55.4}, "r²SCAN against HSE06": {"on_each_member's_sign": {"agree": 2, "disagree": 1}, "on_each_pair's_order": {"agree": 2, "disagree": 0, "too_close_to_tell": 1}, "mean_difference": -0.223, "mean_absolute_difference_as_percent_of_the_mean_size": 46.9, "mean_absolute_difference_in_changes_between_members_as_percent_of_their_mean_size": 8.9}}}, {"quantity": "the formation energy of charge +2, in eV, with atoms exchanged with their elements and the Fermi level at the valence edge of GaAs", "methods_and_checks": ["Plane-wave PAW DFT, with waves that fade out about a cutoff of 510 eV and end at 561, the one k-point (¼, ¼, ¼) and 0.01 eV of Gaussian smearing. The meta-GGA r²SCAN and the screened hybrid HSE06 each relaxed all the atoms, at a fixed lattice. Each cell is a periodic stack of 200 to 350 atoms or so, and a charge's images are corrected for in a model of layered dielectrics. Each charge has the lowest form that a search found near that site with the charge kept at the defect. Where a level lies outside the stack's gap, one of its charges is only metastable, and may lie several eV over a form that gives its carrier to the bands. A layer's band edges are calculated apart, in the same functional on a k-mesh, and lined up by the potential at its inner atoms. They are the bulk material's, and lack a thin layer's confinement, though a monolayer's are those of the lone sheet. A crystal's have r²SCAN's shift from spin–orbit coupling, which nothing else has, and a glass's lie in the tails of its bands. Against 10 measured levels of dangling bonds at Si and SiC under SiO₂, HSE06 was 0.58 eV off on average (28% of the gap). That failed our check, as it did no better between like cases than predicting no change. On Si its +1/0 levels were on average 0.31 eV too low (28%), and its 0/−1 levels 0.13 eV too high (12%). On SiC those of a C adatom over a second-layer C, which may not be the measured centre, were 2.01 eV too high (62%). Against 46 measured levels of main-group defects in bulk crystals, placed in the middle of such stacks' channels, HSE06 gave a value for 43, and was 0.13 eV off on average (7% of the gap). That missed our marks, but beat predicting no change between like cases. Against 24 measured levels of transition metals placed likewise, HSE06 was 0.18 eV off on average (13% of the gap). That passed our check. Against 9 measured levels in insulators, which are less surely assigned, HSE06 gave a value for 7, and was 0.54 eV off on average (8% of the insulator's calculated gap), mostly too low. That missed our marks, but beat predicting no change between like cases. Against 36 measured valence offsets at insulators, HSE06 was 0.73 eV off on average (36% of their size), mostly too low. That missed our marks, but beat predicting no change between like cases. HSE06's isotropic hyperfine couplings were a median of 22% from 9 measured ones. That missed our marks, but beat predicting no change between like cases. On Al₂O₃ on As-terminated GaAs(001): Its faces' As was allowed to bond to the film's metal but not to O, which sets a large dipole. Eight As atoms there are threefold. In HSE06 the film's bands, and probably its defects' levels with them, lie 1.0 eV lower against the channel than on a cation-terminated (001) face, and the barrier for electrons is 0.4 eV in place of 1.4. Measured barriers are nearer the latter."], "members": [{"member": "2.5 Å into the GaAs from interface 2, the lower As-terminated (001) face of GaAs under Al₂O₃ (at Ga15, which was bonded to four As)", "HSE06": 1.42, "HISS": 1.27, "r²SCAN": 1.83}, {"member": "5.2 Å into the GaAs from interface 2, the lower As-terminated (001) face of GaAs under Al₂O₃ (at Ga31, which was bonded to four As)", "HSE06": 1.47, "HISS": 1.31, "r²SCAN": 1.86}, {"member": "8.1 Å into the GaAs from interface 2, the lower As-terminated (001) face of GaAs under Al₂O₃ (at Ga47, which was bonded to four As)", "HSE06": 1.49, "HISS": 1.34, "r²SCAN": 1.9}], "agreement": {"margin": 0.05, "all methods": {"on_each_member's_sign": {"agree": 3, "disagree": 0}, "on_each_pair's_order": {"agree": 1, "disagree": 0, "too_close_to_tell": 2}}, "HISS against HSE06": {"on_each_member's_sign": {"agree": 3, "disagree": 0}, "on_each_pair's_order": {"agree": 1, "disagree": 0, "too_close_to_tell": 2}, "mean_difference": -0.153, "mean_absolute_difference_as_percent_of_the_mean_size": 10.5, "mean_absolute_difference_in_changes_between_members_as_percent_of_their_mean_size": null}, "r²SCAN against HSE06": {"on_each_member's_sign": {"agree": 3, "disagree": 0}, "on_each_pair's_order": {"agree": 1, "disagree": 0, "too_close_to_tell": 2}, "mean_difference": 0.403, "mean_absolute_difference_as_percent_of_the_mean_size": 27.6, "mean_absolute_difference_in_changes_between_members_as_percent_of_their_mean_size": null}}}, {"quantity": "the formation energy of charge +1, in eV, with atoms exchanged with their elements and the Fermi level at the valence edge of GaAs", "methods_and_checks": ["Plane-wave PAW DFT, with waves that fade out about a cutoff of 510 eV and end at 561, the one k-point (¼, ¼, ¼) and 0.01 eV of Gaussian smearing. The meta-GGA r²SCAN and the screened hybrid HSE06 each relaxed all the atoms, at a fixed lattice. Each cell is a periodic stack of 200 to 350 atoms or so, and a charge's images are corrected for in a model of layered dielectrics. Each charge has the lowest form that a search found near that site with the charge kept at the defect. Where a level lies outside the stack's gap, one of its charges is only metastable, and may lie several eV over a form that gives its carrier to the bands. A layer's band edges are calculated apart, in the same functional on a k-mesh, and lined up by the potential at its inner atoms. They are the bulk material's, and lack a thin layer's confinement, though a monolayer's are those of the lone sheet. A crystal's have r²SCAN's shift from spin–orbit coupling, which nothing else has, and a glass's lie in the tails of its bands. Against 10 measured levels of dangling bonds at Si and SiC under SiO₂, HSE06 was 0.58 eV off on average (28% of the gap). That failed our check, as it did no better between like cases than predicting no change. On Si its +1/0 levels were on average 0.31 eV too low (28%), and its 0/−1 levels 0.13 eV too high (12%). On SiC those of a C adatom over a second-layer C, which may not be the measured centre, were 2.01 eV too high (62%). Against 46 measured levels of main-group defects in bulk crystals, placed in the middle of such stacks' channels, HSE06 gave a value for 43, and was 0.13 eV off on average (7% of the gap). That missed our marks, but beat predicting no change between like cases. Against 24 measured levels of transition metals placed likewise, HSE06 was 0.18 eV off on average (13% of the gap). That passed our check. Against 9 measured levels in insulators, which are less surely assigned, HSE06 gave a value for 7, and was 0.54 eV off on average (8% of the insulator's calculated gap), mostly too low. That missed our marks, but beat predicting no change between like cases. Against 36 measured valence offsets at insulators, HSE06 was 0.73 eV off on average (36% of their size), mostly too low. That missed our marks, but beat predicting no change between like cases. HSE06's isotropic hyperfine couplings were a median of 22% from 9 measured ones. That missed our marks, but beat predicting no change between like cases. On Al₂O₃ on As-terminated GaAs(001): Its faces' As was allowed to bond to the film's metal but not to O, which sets a large dipole. Eight As atoms there are threefold. In HSE06 the film's bands, and probably its defects' levels with them, lie 1.0 eV lower against the channel than on a cation-terminated (001) face, and the barrier for electrons is 0.4 eV in place of 1.4. Measured barriers are nearer the latter."], "members": [{"member": "2.5 Å into the GaAs from interface 2, the lower As-terminated (001) face of GaAs under Al₂O₃ (at Ga15, which was bonded to four As)", "HSE06": 1.54, "HISS": 1.55, "r²SCAN": 1.7}, {"member": "5.2 Å into the GaAs from interface 2, the lower As-terminated (001) face of GaAs under Al₂O₃ (at Ga31, which was bonded to four As)", "HSE06": 1.79, "HISS": 1.82, "r²SCAN": 1.92}, {"member": "8.1 Å into the GaAs from interface 2, the lower As-terminated (001) face of GaAs under Al₂O₃ (at Ga47, which was bonded to four As)", "HSE06": 1.82, "HISS": 1.86, "r²SCAN": 1.97}], "agreement": {"margin": 0.05, "all methods": {"on_each_member's_sign": {"agree": 3, "disagree": 0}, "on_each_pair's_order": {"agree": 2, "disagree": 0, "too_close_to_tell": 1}}, "HISS against HSE06": {"on_each_member's_sign": {"agree": 3, "disagree": 0}, "on_each_pair's_order": {"agree": 2, "disagree": 0, "too_close_to_tell": 1}, "mean_difference": 0.0267, "mean_absolute_difference_as_percent_of_the_mean_size": 1.6, "mean_absolute_difference_in_changes_between_members_as_percent_of_their_mean_size": 10.7}, "r²SCAN against HSE06": {"on_each_member's_sign": {"agree": 3, "disagree": 0}, "on_each_pair's_order": {"agree": 2, "disagree": 0, "too_close_to_tell": 1}, "mean_difference": 0.147, "mean_absolute_difference_as_percent_of_the_mean_size": 8.5, "mean_absolute_difference_in_changes_between_members_as_percent_of_their_mean_size": 10.7}}}, {"quantity": "the formation energy of charge 0, in eV, with atoms exchanged with their elements", "methods_and_checks": ["Plane-wave PAW DFT, with waves that fade out about a cutoff of 510 eV and end at 561, the one k-point (¼, ¼, ¼) and 0.01 eV of Gaussian smearing. The meta-GGA r²SCAN and the screened hybrid HSE06 each relaxed all the atoms, at a fixed lattice. Each cell is a periodic stack of 200 to 350 atoms or so, and a charge's images are corrected for in a model of layered dielectrics. Each charge has the lowest form that a search found near that site with the charge kept at the defect. Where a level lies outside the stack's gap, one of its charges is only metastable, and may lie several eV over a form that gives its carrier to the bands. A layer's band edges are calculated apart, in the same functional on a k-mesh, and lined up by the potential at its inner atoms. They are the bulk material's, and lack a thin layer's confinement, though a monolayer's are those of the lone sheet. A crystal's have r²SCAN's shift from spin–orbit coupling, which nothing else has, and a glass's lie in the tails of its bands. Against 10 measured levels of dangling bonds at Si and SiC under SiO₂, HSE06 was 0.58 eV off on average (28% of the gap). That failed our check, as it did no better between like cases than predicting no change. On Si its +1/0 levels were on average 0.31 eV too low (28%), and its 0/−1 levels 0.13 eV too high (12%). On SiC those of a C adatom over a second-layer C, which may not be the measured centre, were 2.01 eV too high (62%). Against 46 measured levels of main-group defects in bulk crystals, placed in the middle of such stacks' channels, HSE06 gave a value for 43, and was 0.13 eV off on average (7% of the gap). That missed our marks, but beat predicting no change between like cases. Against 24 measured levels of transition metals placed likewise, HSE06 was 0.18 eV off on average (13% of the gap). That passed our check. Against 9 measured levels in insulators, which are less surely assigned, HSE06 gave a value for 7, and was 0.54 eV off on average (8% of the insulator's calculated gap), mostly too low. That missed our marks, but beat predicting no change between like cases. Against 36 measured valence offsets at insulators, HSE06 was 0.73 eV off on average (36% of their size), mostly too low. That missed our marks, but beat predicting no change between like cases. HSE06's isotropic hyperfine couplings were a median of 22% from 9 measured ones. That missed our marks, but beat predicting no change between like cases. On Al₂O₃ on As-terminated GaAs(001): Its faces' As was allowed to bond to the film's metal but not to O, which sets a large dipole. Eight As atoms there are threefold. In HSE06 the film's bands, and probably its defects' levels with them, lie 1.0 eV lower against the channel than on a cation-terminated (001) face, and the barrier for electrons is 0.4 eV in place of 1.4. Measured barriers are nearer the latter."], "members": [{"member": "2.5 Å into the GaAs from interface 2, the lower As-terminated (001) face of GaAs under Al₂O₃ (at Ga15, which was bonded to four As)", "HSE06": 1.66, "HISS": 1.91, "r²SCAN": 1.62}, {"member": "5.2 Å into the GaAs from interface 2, the lower As-terminated (001) face of GaAs under Al₂O₃ (at Ga31, which was bonded to four As)", "HSE06": 2.42, "HISS": 2.68, "r²SCAN": 2.32}, {"member": "8.1 Å into the GaAs from interface 2, the lower As-terminated (001) face of GaAs under Al₂O₃ (at Ga47, which was bonded to four As)", "HSE06": 2.5, "HISS": 2.76, "r²SCAN": 2.41}], "agreement": {"margin": 0.05, "all methods": {"on_each_member's_sign": {"agree": 3, "disagree": 0}, "on_each_pair's_order": {"agree": 3, "disagree": 0}}, "HISS against HSE06": {"on_each_member's_sign": {"agree": 3, "disagree": 0}, "on_each_pair's_order": {"agree": 3, "disagree": 0}, "mean_difference": 0.257, "mean_absolute_difference_as_percent_of_the_mean_size": 11.7, "mean_absolute_difference_in_changes_between_members_as_percent_of_their_mean_size": 1.2}, "r²SCAN against HSE06": {"on_each_member's_sign": {"agree": 3, "disagree": 0}, "on_each_pair's_order": {"agree": 3, "disagree": 0}, "mean_difference": -0.0767, "mean_absolute_difference_as_percent_of_the_mean_size": 3.5, "mean_absolute_difference_in_changes_between_members_as_percent_of_their_mean_size": 7.1}}}]}